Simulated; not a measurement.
{"formula": "Mn3SnN", "space_group": "Pm-3m", "property": "surface energy and work function", "of": {"face": "(1 1 1)", "termination": "half a plane of N, with Mn3Sn at 1.17 Å beneath it as cut"}, "method": {"name": "r²SCAN on a slab", "program": "dft", "known_error": "In our r²SCAN tests on four faces of Fe and Ni, work functions were 0.25 to 1.0 eV too low, and Fe's mean surface energy matched measurement; other magnets' are untested."}, "notes": ["The slab was started in the crystal's magnetic order, and no other was tried at the face.", "The surface stress is rough: in our test on one face of a metal, it went from 0.8 to 1.9 N/m with the mesh and the thickness.", "The moments are sizes, for each element's outermost atoms, however deep those lie. Each is within a sphere whose radius is about 0.4 of its atom's shortest bond, so a change in that bond at the face changes the value by that alone.", "The cut leaves half of one plane on each side, and a face that ends in a whole plane can have very different values.", "The cut breaks 20.6 Mn–Mn (2.85 to 2.93 Å), 20.6 Mn–Sn (2.85 to 2.93 Å) and 10.3 Mn–N (2.04 Å) bonds per nm², for the two new faces together.", "The slab is bare and stoichiometric. A learned potential (PET-OMat) chose its cut and starting positions, from which r²SCAN relaxed it. A reconstruction may have been missed, and no other thickness was tried.", "The values leave out spin–orbit coupling.", "The remaining notes are on the crystal's structure and ground state.", "A non-collinear magnetic order, of which none was calculated, may be lower.", "r²SCAN can give a metal moments that are too large, or that the real one lacks, and can choose the wrong order.", "r²SCAN's large moments on Mn made several metals' volumes over 5% too large in our tests."], "caution": "The crystal's structure or ground state is in some doubt; see the notes after the results.", "values": {"surface_energy_J_per_m2": 1.13, "work_function_eV": 4.58, "tensile_surface_stress_averaged_over_directions_N_per_m": 1.0, "outer_atoms_move_out_from_slab_middle_A": {"N": -0.31}, "moment_within_spheres_of_topmost_atoms_μB": {"Mn": {"least": 3.01, "greatest": 3.52}}, "their_moment_within_spheres_in_the_crystal_μB": {"Mn": 3.17}}, "structure": {"cell": {"a": 4.087}, "sites": [["Mn", "3c", 0, 0.5, 0.5], ["Sn", "1a", 0, 0, 0], ["N", "1b", 0.5, 0.5, 0.5]], "relaxed_in": "r²SCAN", "starting_structure": "a calculated one from the Materials Project", "slab": {"atoms": 60, "thickness_A": 14.0, "surface_cell": {"a": 5.86, "b": 9.96, "gamma": 88.2}}}, "ground_state": {"method": "r²SCAN", "program": "dft", "energy_above_hull_meV_per_atom": 0, "magnetic_order": "antiferromagnetic", "kind_of_order_is_decided_in_this_method": false}, "notes_on_the_results": {"notes": ["Another cut of this face gives 1.13 J/m², as the mean of its two sides.", "The remaining notes are on the crystal's structure and ground state.", "The magnetic order is undecided, since the lowest states are too close to rank with confidence.", "In its magnetic order, a distortion strains the crystal by up to 2.7%, which is averaged out in the structure that is given."]}, "run_times": {"this_property": ["The learned potential PET-OMat, first guess at the structure, which DFT may not use (10 atoms): 9 s on 4 vCPUs (AMD EPYC).", "The learned potential PET-OMat, screening and relaxations of candidate slabs, 3 runs (at most 96 atoms): from 36 s (1 face) to 1.9 min (7 faces) on 16 vCPUs (AMD EPYC), summing to 3.1 min.", "r²SCAN relaxation in a fixed cell, 5 runs (spin-polarised, cell with vacuum): from 44 s (30 atoms, 49 k-points, 5 steps) to 6.4 min (60 atoms, 28 k-points, 6 steps) on 16 vCPUs (AMD EPYC), summing to 12 min.", "r²SCAN single point, 9 runs (spin-polarised): from 45 s (10 atoms, 1,400 k-points) to 6.3 min (60 atoms, 60 k-points, cell with vacuum) on 16 vCPUs (AMD EPYC), summing to 19 min.", "Together these used 9.2 vCPU-hours.", "These runs were for 5 cuts of its faces together."]}}